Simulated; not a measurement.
{"formula": "KHoMo2O8", "space_group": "Pbcn", "property": "band gap", "method": {"name": "HSE06, without phonons or spin–orbit coupling", "program": "our DFT code"}, "notes": ["Real 4f levels can lie within the gap, and absorb light below it.", "The remaining notes are on the crystal's structure and ground state.", "Ho is calculated as trivalent, with its 4f electrons held in the core, so their moment and levels are left out. Its PAW file is pslibrary's, regenerated with an added f projector that was set by agreement with VASP."], "values": {"band_gap_eV": 4.99, "gap_type": "direct", "valence_top_at": "Γ", "conduction_bottom_at": "Γ", "least_direct_gap_eV": 4.99}, "structure": {"cell": {"a": 5.051, "b": 18.517, "c": 7.89}, "sites": [["K", "4c", 0, 0.2258, 0.25], ["Ho", "4c", 0, 0.996, 0.25], ["Mo", "8d", 0.0206, 0.3997, 0.5102], ["O", "8d", 0.1065, 0.3134, 0.9839], ["O", "8d", 0.233, 0.403, 0.3325], ["O", "8d", 0.2414, 0.4073, 0.6863], ["O", "8d", 0.2486, 0.0342, 0.503]], "relaxed_in": "r²SCAN", "starting_structure": "a measured one from the Crystallography Open Database"}, "ground_state": {"method": "r²SCAN", "program": "our DFT code", "energy_above_hull_meV_per_atom": 0, "band_gap_eV": 3.93, "magnetic_order_without_4f_moments": "none"}, "notes_on_the_results": {"on_the_method": {"known_error": "In our tests on 35 oxides of early transition metals to which it gave over 4 eV, HSE06's gap was always wider than the measured one, mostly an edge of absorption, by 1.0 eV on average."}}, "run_times": {"this_property": ["Our DFT code, HSE06 single point with band energies (48 atoms, 8 k-points, bands at 5 k-points): 2.5 min on 32 vCPUs (AMD EPYC)."]}}